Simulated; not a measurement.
{"formula": "Ti4C", "space_group": "R-3m", "property": "magnetic moments under pressure", "method": {"name": "r²SCAN, from cells of slightly less and more volume with the shape and atoms relaxed, at 0 K", "program": "dft", "known_error": "In our tests of r²SCAN on three strongly magnetic metals, the net moment's fall with pressure was within 12% of the measured one in two of them, but three times too small in YFe₂, and in 29 crystals whose d ln m/d ln V was 1 or more, another meta-GGA found no magnetic order in half, and typically differed by a factor of two in the rest."}, "caution": "The crystal's structure or ground state is in some doubt; see the notes after the results.", "structure": {"cell": {"a": 3.009, "c": 28.856}, "sites": [["Ti", "6c", 0, 0, 0.2057], ["Ti", "6c", 0, 0, 0.3744], ["C", "3a", 0, 0, 0]], "relaxed_in": "r²SCAN", "starting_structure": "a calculated one from the Alexandria database"}, "values": {"log_moment_slope_with_log_volume": 4.61, "hydrostatic_bulk_modulus_GPa": 123}, "ground_state": {"method": "r²SCAN", "program": "dft", "energy_above_hull_meV_per_atom": 80, "magnetic_order": "antiferromagnetic"}, "notes_on_the_results": {"notes": ["With 2% less and more volume (steps of 0.02 in ln V), and the shape and atoms relaxed, in the same magnetic order, the pressure changes by +2.55 and −2.36 GPa, which is a bulk modulus of 123 GPa. Each 1% of volume changes a by 0.30% and c by 0.39%.", "The integral of the spin density's size, which is 0.30 μB per atom, changes by −9.33% when squeezed and by +9.10% when stretched, so d ln m/d ln V is 4.61.", "The remaining notes are on the crystal's structure and ground state.", "The crystal's relaxation began in space group C2/m with 5 atoms in the primitive cell, and ended within 0.03 Å of the higher symmetry of space group R-3m.", "DFT often gives a metal weak moments that the real one lacks, so this one's may not be real.", "In its magnetic order, a distortion strains the crystal by up to 0.3%, which is averaged out in the structure that is given."]}, "run_times": {"this_property": ["r²SCAN relaxation in a fixed cell, 11 runs (10 atoms, 640 k-points, spin-polarised): from 43 s (2 steps) to 98 s (4 steps) on 16 vCPUs (AMD EPYC), summing to 12 min."]}}